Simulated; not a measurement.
{"material": "LaZn on Si(111)", "family": "metallic compounds on silicon and germanium", "design": {"semiconductor": "Si", "face": "(111)", "contact": "LaZn"}, "name": "LaZn on Si(111)", "semiconductor": "Si", "semiconductor_face": "(111)", "contact": "LaZn", "contact_structure": "relaxed from COD 9008827", "contact_space_group": "Pm-3m", "spin": "none, so any magnetic order is left out", "terminating_element": null, "segregated_element": null, "method": "Periodic cells of alternating semiconductor and contact, each with two interfaces and its own orientation of the contact, which takes the strain. The learned potential PET-MAD chose each cell's endings and arrangement. Our DFT code then relaxed all but the semiconductor's middle in r²SCAN (PAW, 480 eV). A barrier joins r²SCAN's Fermi level to the bulk's HSE06 band edges through the electrostatic potential in that middle, with spin–orbit coupling in the valence edge. It and the interface energy are means of the cell's two interfaces. The interface energy is against the bulk semiconductor and the strained contact, whose strain energy is the learned potential's, at the chemical potentials given, which are in the middle of any range that is left free, and against the pure element for any added atoms. That with no reservoir has each cell at the potentials that favour it least, of those that the two crystals allow. A relaxation has settled once its forces are under 0.12 eV/Å and the next step promises under 0.03 eV, or once they are under 0.35 eV/Å and two steps have gained under 0.03 eV.", "check_against_measurements": {"summary": "This method failed its comparison with measurements on such contacts. Against published barriers of 12 compound contacts on Si and Ge, half of them sputtered nitrides and most with one reading, it was 0.30 eV off (root mean square). The difference between two contacts was 0.36 eV off, which is worse than the 0.26 eV of predicting none, and had the right sign in only 7 of 18 pairs that differ by 0.2 eV or more. Three of the nitrides, including the worst miss, had an amorphous layer at the interface, which the calculation lacks, but it fails without them too. SiGe and interface energies are unchecked. So these values are this method's, and aren't known to be a real contact's.", "properties": {}}, "notes": ["every interface is clean and at 0 K; the search lets the outer 3 to 4 Å of each crystal mix, which for a reactive metal can take up most or all of the contact, as that may be only 11 Å thick", "the search is short and can miss the lowest arrangement, and the barriers have no image lowering or band bending", "the k-mesh is shifted to leave out the zone's centre, so states at a band's very edge aren't sampled; a negative barrier means that the Fermi level lies in the band, and its size is rough", "VASP supplied the band edges' small steps from the k-mesh to the true extrema, and the spin–orbit shift"], "caution": "Some of these results are doubtful; see the notes after them.", "electron_barrier_eV": 0.33, "hole_barrier_eV": 0.78, "hse06_band_gap_eV": 1.12, "interface_energy_J_per_m2": 0.0, "interface_energy_with_no_reservoir_J_per_m2": 0.05, "values_are": "means over the cells", "cells_without_a_result": 0, "barrier_standard_error_eV": 0.1, "barrier_standard_error_is": "from the 0.14 eV by which such a contact's cells usually scatter", "chemical_potentials_against_the_elements_eV": {"Si": 0.0, "La": -0.34, "Zn": -0.34}, "cells": [{"contact_face": "(111)", "contact_strains_percent": [-4.1, -4.1], "area_angstrom2": 89.7, "formula": "La21Si115Zn21", "electron_barrier_eV": 0.37, "hole_barrier_eV": 0.75, "interface_energy_J_per_m2": -0.07, "rough_electron_barriers_at_the_semiconductors_upper_and_lower_faces_from_the_field_in_its_middle_eV": [0.3, 0.44], "k_mesh": [4, 4, 1], "largest_force_eV_per_angstrom": 0.09, "relaxation_settled": true, "thickest_mixed_layer_angstrom": 2.3, "contact_atoms": 42, "contact_atoms_over_3.6_angstrom_from_the_semiconductors": 19, "structure_from_the_learned_potential": {"lattice_angstrom": [[-1.923, 9.993, 0.0], [-7.693, -6.662, 0.0], [1.353, 6.53, 37.907]], "species": ["Zn", "Zn", "Zn", "Zn", "La", "La", "La", "La", "Si", "Zn", "Si", "Zn", "Zn", "Si", "Si", "Si", "Si", "Si", "Si", "Si", "Si", "Si", "Si", "Si", "Si", "Si", "Si", "Si", "Si", "Si", "Si", "Si", "Si", "Si", "Si", "Si", "Si", "Si", "Si", "Si", "Si", "Si", "Si", "Si", "Si", "Si", "Si", "Si", "Si", "Si", "Si", "Si", "Si", "Si", "Si", "Si", "Si", "Si", "Si", "Si", "Si", "Si", "Si", "Si", "Si", "Si", "Si", "Si", "Si", "Si", "Si", "Si", "Si", "Si", "Si", "Si", "Si", "Si", "Si", "Si", "Si", "Si", "Si", "Si", "Si", "Si", "Si", "Si", "Si", "Si", "Si", "Si", "Si", "Si", "Si", "Si", "Si", "Si", "Si", "Si", "Si", "Si", "Si", "Si", "Si", "Si", "Si", "Si", "Si", "Si", "Si", "Si", "Si", "Si", "Si", "Si", "Si", "Si", "Si", "Si", "Si", "Si", "Si", "Si", "Si", "La", "La", "La", "La", "Zn", "Zn", "La", "Si", "Zn", "Zn", "Zn", "Zn", "La", "La", "La", "La", "Zn", "Zn", "Zn", "Zn", "La", "La", "La", "La", "Zn", "Zn", "Zn", "Zn", "La", "La", "La", "La"], "cartesian_positions_angstrom": [[-7.923, 2.989, -16.006], [-7.411, -2.139, -16.126], [-4.652, 6.514, -15.296], [-3.254, 1.026, -15.184], [-7.0, 0.199, -13.937], [-0.434, -0.223, -13.808], [-1.924, 3.553, -13.793], [-5.655, -3.678, -13.851], [-6.936, 3.232, -13.683], [-2.691, 6.515, -13.69], [-4.67, 2.23, -13.531], [-4.922, 4.827, -13.451], [-3.468, -1.174, -13.671], [-7.72, -4.471, -11.594], [-5.632, -1.183, -11.579], [-7.653, 2.326, -11.492], [-1.894, 5.644, -11.467], [-2.028, -1.175, -11.45], [-3.901, 2.216, -11.315], [-5.7, 5.546, -11.301], [-7.578, 0.017, -10.729], [-1.896, 3.368, -10.662], [-0.061, -0.01, -10.666], [-5.789, -3.367, -10.647], [-3.81, 6.678, -10.508], [-3.854, -0.024, -10.541], [-5.781, 3.366, -10.469], [-7.656, 0.018, -8.327], [-1.916, 3.338, -8.285], [-1.93, 9.985, -8.287], [-5.773, -3.338, -8.279], [-3.824, 6.67, -8.186], [-3.847, -0.007, -8.209], [-5.778, 3.328, -8.159], [-7.685, -2.204, -7.492], [-1.916, 1.114, -7.474], [-1.888, 7.773, -7.471], [-7.714, 4.445, -7.46], [-3.848, -2.231, -7.454], [-3.833, 4.44, -7.45], [-5.765, 1.101, -7.442], [-7.693, -2.221, -5.104], [-1.923, 7.773, -5.104], [-5.77, 1.11, -5.104], [-7.693, 4.442, -5.104], [-1.923, 1.11, -5.104], [-3.846, 4.442, -5.104], [-3.846, -2.221, -5.104], [-5.77, -1.11, -4.318], [-7.693, 2.221, -4.318], [-3.846, 2.221, -4.318], [-5.77, 5.552, -4.318], [-7.693, -4.442, -4.318], [-1.923, 5.552, -4.318], [-1.923, -1.11, -4.318], [-5.77, -1.11, -1.963], [-7.693, 2.221, -1.963], [-3.846, 2.221, -1.963], [-5.77, 5.552, -1.963], [-7.693, -4.442, -1.963], [-1.923, 5.552, -1.963], [-1.923, -1.11, -1.963], [-3.846, 0.0, -1.178], [-5.77, 3.331, -1.178], [-1.923, 3.331, -1.178], [-3.846, 6.662, -1.178], [-5.77, -3.331, -1.178], [-7.693, 0.0, -1.178], [-1.923, 9.993, -1.178], [-3.846, 0.0, 1.178], [-5.77, 3.331, 1.178], [-1.923, 3.331, 1.178], [-3.846, 6.662, 1.178], [-5.77, -3.331, 1.178], [-7.693, 0.0, 1.178], [-1.923, 9.993, 1.178], [-1.923, 1.11, 1.963], [-3.846, 4.442, 1.963], [-7.693, -2.221, 1.963], [-1.923, 7.773, 1.963], [-3.846, -2.221, 1.963], [-5.77, 1.11, 1.963], [-7.693, 4.442, 1.963], [-1.923, 1.11, 4.318], [-3.846, 4.442, 4.318], [-7.693, -2.221, 4.318], [-1.923, 7.773, 4.318], [-3.846, -2.221, 4.318], [-5.77, 1.11, 4.318], [-7.693, 4.442, 4.318], [-7.693, -4.442, 5.104], [-1.923, 5.552, 5.104], [-5.77, -1.11, 5.104], [-7.693, 2.221, 5.104], [-1.923, -1.11, 5.104], [-3.846, 2.221, 5.104], [-5.77, 5.552, 5.104], [-7.691, 2.219, 7.456], [-7.73, -4.44, 7.461], [-1.93, -1.103, 7.463], [-5.764, -1.095, 7.454], [-5.751, 5.526, 7.465], [-1.943, 5.551, 7.466], [-3.858, 2.215, 7.477], [-5.769, -3.341, 8.131], [-9.611, 3.328, 8.22], [-7.71, -0.005, 8.211], [-3.85, 6.683, 8.253], [-5.778, 3.304, 8.287], [-3.842, 0.001, 8.268], [-1.958, 3.344, 8.279], [-5.754, -3.361, 10.44], [-9.566, 3.37, 10.576], [-7.714, -0.042, 10.561], [-3.881, 6.742, 10.628], [-5.817, 3.308, 10.677], [-1.946, 3.356, 10.661], [-3.834, -0.025, 10.644], [-7.594, -2.285, 11.356], [-3.935, 4.533, 11.413], [-1.898, 7.826, 11.369], [-5.811, 1.018, 11.425], [-1.865, 1.1, 11.401], [-7.699, 4.534, 11.462], [-3.977, -2.273, 11.473], [-1.687, 5.537, 13.3], [-3.729, 2.261, 13.326], [-7.657, 2.41, 13.564], [-2.09, -1.196, 13.428], [-5.991, -0.098, 13.749], [-4.826, 5.322, 13.777], [-5.946, -3.36, 13.776], [-1.31, 3.112, 15.446], [-3.249, 4.552, 15.76], [-5.992, 3.959, 15.628], [-2.007, 7.812, 15.91], [-4.429, -0.76, 15.472], [-9.02, 4.321, 16.541], [-5.115, 6.766, 16.58], [-7.44, -0.998, 16.468], [-4.054, 1.874, 16.863], [-6.003, -3.287, 18.2], [-2.098, -0.403, 16.625], [-7.22, 1.968, 17.446], [-2.538, 5.388, 17.946], [-2.413, 8.208, 19.02], [-5.492, 4.497, 18.83], [-1.46, 2.498, 18.736], [-4.574, -0.467, 18.903], [-8.484, 4.126, 19.795], [-5.177, 7.253, 20.614], [-7.89, -1.223, 19.395], [-4.015, 2.209, 20.737], [-2.8, 5.202, 21.139], [-7.091, 1.5, 20.746], [-1.623, 0.062, 21.674], [-6.308, -3.196, 21.198]]}, "structure_relaxed_in_r2scan": {"lattice_angstrom": [[-1.923, 9.993, 0.0], [-7.693, -6.662, 0.0], [1.262, 6.618, 37.998]], "species": ["Zn", "Zn", "Zn", "Zn", "La", "La", "La", "La", "Si", "Zn", "Si", "Zn", "Zn", "Si", "Si", "Si", "Si", "Si", "Si", "Si", "Si", "Si", "Si", "Si", "Si", "Si", "Si", "Si", "Si", "Si", "Si", "Si", "Si", "Si", "Si", "Si", "Si", "Si", "Si", "Si", "Si", "Si", "Si", "Si", "Si", "Si", "Si", "Si", "Si", "Si", "Si", "Si", "Si", "Si", "Si", "Si", "Si", "Si", "Si", "Si", "Si", "Si", "Si", "Si", "Si", "Si", "Si", "Si", "Si", "Si", "Si", "Si", "Si", "Si", "Si", "Si", "Si", "Si", "Si", "Si", "Si", "Si", "Si", "Si", "Si", "Si", "Si", "Si", "Si", "Si", "Si", "Si", "Si", "Si", "Si", "Si", "Si", "Si", "Si", "Si", "Si", "Si", "Si", "Si", "Si", "Si", "Si", "Si", "Si", "Si", "Si", "Si", "Si", "Si", "Si", "Si", "Si", "Si", "Si", "Si", "Si", "Si", "Si", "Si", "Si", "La", "La", "La", "La", "Zn", "Zn", "La", "Si", "Zn", "Zn", "Zn", "Zn", "La", "La", "La", "La", "Zn", "Zn", "Zn", "Zn", "La", "La", "La", "La", "Zn", "Zn", "Zn", "Zn", "La", "La", "La", "La"], "cartesian_positions_angstrom": [[-7.835, 2.974, -16.036], [-7.537, -2.149, -16.113], [-4.678, 6.471, -15.455], [-3.32, 0.926, -15.158], [-6.975, 0.274, -13.933], [-0.229, -0.112, -13.75], [-1.887, 3.541, -13.778], [-5.637, -3.6, -13.823], [-6.873, 3.336, -13.692], [-2.728, 6.605, -13.719], [-4.641, 2.311, -13.558], [-4.864, 4.903, -13.512], [-3.084, -1.361, -13.938], [-7.712, -4.449, -11.539], [-5.735, -1.179, -11.531], [-7.657, 2.304, -11.491], [-1.953, 5.643, -11.48], [-2.04, -1.18, -11.521], [-3.92, 2.214, -11.321], [-5.7, 5.532, -11.318], [-7.648, -0.008, -10.68], [-1.919, 3.376, -10.632], [-0.079, -0.018, -10.664], [-5.785, -3.365, -10.61], [-3.835, 6.695, -10.516], [-3.878, -0.039, -10.6], [-5.798, 3.356, -10.466], [-7.678, 0.022, -8.297], [-1.927, 3.341, -8.266], [-1.935, 9.984, -8.285], [-5.773, -3.338, -8.253], [-3.834, 6.68, -8.193], [-3.852, -0.005, -8.249], [-5.782, 3.326, -8.155], [-7.692, -2.204, -7.486], [-1.928, 1.11, -7.48], [-1.902, 7.777, -7.462], [-7.716, 4.442, -7.457], [-3.851, -2.219, -7.454], [-3.842, 4.45, -7.45], [-5.765, 1.097, -7.446], [-7.693, -2.221, -5.104], [-1.923, 7.773, -5.104], [-5.77, 1.11, -5.104], [-7.693, 4.442, -5.104], [-1.923, 1.11, -5.104], [-3.846, 4.442, -5.104], [-3.846, -2.221, -5.104], [-5.77, -1.11, -4.318], [-7.693, 2.221, -4.318], [-3.846, 2.221, -4.318], [-5.77, 5.552, -4.318], [-7.693, -4.442, -4.318], [-1.923, 5.552, -4.318], [-1.923, -1.11, -4.318], [-5.77, -1.11, -1.963], [-7.693, 2.221, -1.963], [-3.846, 2.221, -1.963], [-5.77, 5.552, -1.963], [-7.693, -4.442, -1.963], [-1.923, 5.552, -1.963], [-1.923, -1.11, -1.963], [-3.846, 0.0, -1.178], [-5.77, 3.331, -1.178], [-1.923, 3.331, -1.178], [-3.846, 6.662, -1.178], [-5.77, -3.331, -1.178], [-7.693, 0.0, -1.178], [-1.923, 9.993, -1.178], [-3.846, 0.0, 1.178], [-5.77, 3.331, 1.178], [-1.923, 3.331, 1.178], [-3.846, 6.662, 1.178], [-5.77, -3.331, 1.178], [-7.693, 0.0, 1.178], [-1.923, 9.993, 1.178], [-1.923, 1.11, 1.963], [-3.846, 4.442, 1.963], [-7.693, -2.221, 1.963], [-1.923, 7.773, 1.963], [-3.846, -2.221, 1.963], [-5.77, 1.11, 1.963], [-7.693, 4.442, 1.963], [-1.923, 1.11, 4.318], [-3.846, 4.442, 4.318], [-7.693, -2.221, 4.318], [-1.923, 7.773, 4.318], [-3.846, -2.221, 4.318], [-5.77, 1.11, 4.318], [-7.693, 4.442, 4.318], [-7.693, -4.442, 5.104], [-1.923, 5.552, 5.104], [-5.77, -1.11, 5.104], [-7.693, 2.221, 5.104], [-1.923, -1.11, 5.104], [-3.846, 2.221, 5.104], [-5.77, 5.552, 5.104], [-7.684, 2.207, 7.456], [-7.716, -4.449, 7.46], [-1.926, -1.123, 7.457], [-5.756, -1.119, 7.457], [-5.744, 5.512, 7.464], [-1.93, 5.528, 7.468], [-3.851, 2.2, 7.467], [-5.754, -3.364, 8.16], [-9.611, 3.316, 8.204], [-7.694, -0.021, 8.214], [-3.836, 6.658, 8.256], [-5.763, 3.292, 8.288], [-3.836, -0.013, 8.26], [-1.951, 3.314, 8.286], [-5.715, -3.422, 10.478], [-9.541, 3.352, 10.545], [-7.648, -0.056, 10.558], [-3.857, 6.699, 10.622], [-5.777, 3.294, 10.676], [-1.919, 3.307, 10.662], [-3.798, -0.054, 10.624], [-7.568, -2.319, 11.34], [-3.913, 4.506, 11.491], [-1.858, 7.813, 11.37], [-5.743, 1.005, 11.467], [-1.82, 1.036, 11.459], [-7.678, 4.45, 11.494], [-3.938, -2.28, 11.485], [-1.593, 5.547, 13.286], [-3.59, 2.248, 13.459], [-7.573, 2.327, 13.688], [-2.073, -1.366, 13.531], [-5.906, -0.23, 13.707], [-4.865, 5.347, 13.881], [-5.934, -3.406, 13.818], [-1.28, 3.33, 15.591], [-3.164, 4.954, 15.742], [-6.148, 4.168, 15.728], [-2.056, 7.825, 16.008], [-4.354, -0.471, 15.532], [-9.059, 4.363, 16.611], [-5.198, 6.951, 16.875], [-7.402, -0.823, 16.528], [-4.115, 2.226, 16.871], [-6.086, -3.218, 18.32], [-2.189, -0.239, 16.802], [-7.226, 2.123, 17.683], [-2.534, 5.424, 18.032], [-2.347, 8.26, 19.151], [-5.496, 4.562, 18.923], [-1.496, 2.503, 18.825], [-4.771, -0.313, 18.996], [-8.479, 4.234, 19.798], [-5.236, 7.468, 20.626], [-8.017, -1.148, 19.468], [-4.08, 2.175, 20.913], [-3.088, 5.215, 21.106], [-7.249, 1.604, 20.899], [-1.623, 0.138, 21.731], [-6.335, -3.116, 21.29]]}}, {"contact_face": "(111)", "contact_strains_percent": [-4.1, -4.1], "area_angstrom2": 89.7, "formula": "La21Si114Zn24", "electron_barrier_eV": 0.3, "hole_barrier_eV": 0.82, "interface_energy_J_per_m2": 0.07, "k_mesh": [4, 4, 1], "largest_force_eV_per_angstrom": 0.094, "relaxation_settled": true, "thickest_mixed_layer_angstrom": 0.2, "contact_atoms": 45, "contact_atoms_over_3.6_angstrom_from_the_semiconductors": 26, "structure_from_the_learned_potential": {"lattice_angstrom": [[-1.923, 9.993, 0.0], [-7.693, -6.662, 0.0], [2.495, -2.7, 38.145]], "species": ["Zn", "Zn", "Zn", "Zn", "Zn", "Zn", "La", "Zn", "Zn", "La", "La", "La", "La", "Si", "Si", "Si", "Si", "Si", "Si", "Si", "Si", "Si", "Si", "Si", "Si", "Si", "Si", "Si", "Si", "Si", "Si", "Si", "Si", "Si", "Si", "Si", "Si", "Si", "Si", "Si", "Si", "Si", "Si", "Si", "Si", "Si", "Si", "Si", "Si", "Si", "Si", "Si", "Si", "Si", "Si", "Si", "Si", "Si", "Si", "Si", "Si", "Si", "Si", "Si", "Si", "Si", "Si", "Si", "Si", "Si", "Si", "Si", "Si", "Si", "Si", "Si", "Si", "Si", "Si", "Si", "Si", "Si", "Si", "Si", "Si", "Si", "Si", "Si", "Si", "Si", "Si", "Si", "Si", "Si", "Si", "Si", "Si", "Si", "Si", "Si", "Si", "Si", "Si", "Si", "Si", "Si", "Si", "Si", "Si", "Si", "Si", "Si", "Si", "Si", "Si", "Si", "Si", "Si", "Si", "Si", "Si", "Si", "Si", "Si", "Si", "Zn", "Zn", "Si", "Zn", "Si", "La", "La", "La", "La", "Zn", "Zn", "Zn", "Zn", "Zn", "La", "La", "La", "La", "Zn", "Zn", "Zn", "Zn", "La", "La", "La", "La", "Zn", "Zn", "Zn", "Zn", "La", "La", "La", "La"], "cartesian_positions_angstrom": [[-2.254, 0.862, -16.243], [-3.522, 6.302, -15.636], [-6.157, -2.687, -15.767], [-6.823, 2.574, -15.875], [-4.237, 3.107, -15.809], [-2.823, 8.122, -13.674], [-7.738, -0.057, -13.823], [-7.691, -3.226, -13.804], [-4.964, 1.536, -13.837], [-7.683, 4.203, -13.435], [-4.036, -2.035, -13.657], [-3.682, 4.582, -13.209], [-1.915, 1.11, -13.297], [-7.674, 2.082, -11.473], [-5.867, -1.087, -11.488], [-1.896, -1.202, -11.396], [-5.793, 5.64, -11.422], [-7.637, -4.344, -11.42], [-1.797, 5.649, -11.369], [-3.957, 2.18, -11.414], [-9.578, 3.334, -10.692], [-3.871, -0.056, -10.664], [-1.941, 3.343, -10.653], [-5.83, 3.368, -10.639], [-3.814, 6.623, -10.537], [-5.754, -3.262, -10.56], [-7.633, 0.005, -10.438], [-9.605, 3.352, -8.299], [-3.826, -0.014, -8.28], [-1.942, 3.315, -8.274], [-5.777, 3.352, -8.263], [-3.841, 6.646, -8.196], [-5.756, -3.324, -8.21], [-7.674, 0.002, -8.131], [-1.913, 1.101, -7.483], [-1.923, 7.798, -7.462], [-3.846, 4.427, -7.46], [-5.733, 1.125, -7.463], [-7.694, 4.442, -7.465], [-7.705, -2.245, -7.457], [-3.836, -2.215, -7.452], [-7.693, -2.221, -5.104], [-1.923, 7.773, -5.104], [-5.77, 1.11, -5.104], [-7.693, 4.442, -5.104], [-1.923, 1.11, -5.104], [-3.846, 4.442, -5.104], [-3.846, -2.221, -5.104], [-5.77, -1.11, -4.318], [-7.693, 2.221, -4.318], [-3.846, 2.221, -4.318], [-5.77, 5.552, -4.318], [-7.693, -4.442, -4.318], [-1.923, 5.552, -4.318], [-1.923, -1.11, -4.318], [-5.77, -1.11, -1.963], [-7.693, 2.221, -1.963], [-3.846, 2.221, -1.963], [-5.77, 5.552, -1.963], [-7.693, -4.442, -1.963], [-1.923, 5.552, -1.963], [-1.923, -1.11, -1.963], [-3.846, 0.0, -1.178], [-5.77, 3.331, -1.178], [-1.923, 3.331, -1.178], [-3.846, 6.662, -1.178], [-5.77, -3.331, -1.178], [-7.693, 0.0, -1.178], [-1.923, 9.993, -1.178], [-3.846, 0.0, 1.178], [-5.77, 3.331, 1.178], [-1.923, 3.331, 1.178], [-3.846, 6.662, 1.178], [-5.77, -3.331, 1.178], [-7.693, 0.0, 1.178], [-1.923, 9.993, 1.178], [-1.923, 1.11, 1.963], [-3.846, 4.442, 1.963], [-7.693, -2.221, 1.963], [-1.923, 7.773, 1.963], [-3.846, -2.221, 1.963], [-5.77, 1.11, 1.963], [-7.693, 4.442, 1.963], [-1.923, 1.11, 4.318], [-3.846, 4.442, 4.318], [-7.693, -2.221, 4.318], [-1.923, 7.773, 4.318], [-3.846, -2.221, 4.318], [-5.77, 1.11, 4.318], [-7.693, 4.442, 4.318], [-7.693, -4.442, 5.104], [-1.923, 5.552, 5.104], [-5.77, -1.11, 5.104], [-7.693, 2.221, 5.104], [-1.923, -1.11, 5.104], [-3.846, 2.221, 5.104], [-5.77, 5.552, 5.104], [-3.844, 2.229, 7.443], [-5.784, -1.113, 7.451], [-5.775, 5.565, 7.459], [-1.904, -1.106, 7.459], [-7.711, -4.439, 7.466], [-7.706, 2.204, 7.471], [-1.931, 5.538, 7.492], [-5.777, 3.33, 8.183], [-3.845, 0.002, 8.163], [-5.79, -3.331, 8.219], [-9.602, 3.346, 8.282], [-3.85, 6.676, 8.27], [-7.698, -0.02, 8.299], [-1.94, 3.314, 8.306], [-3.845, -0.032, 10.472], [-5.773, 3.313, 10.51], [-5.803, -3.333, 10.552], [-3.85, 6.734, 10.633], [-9.55, 3.351, 10.658], [-7.722, -0.067, 10.682], [-1.983, 3.292, 10.691], [-5.725, 1.079, 11.342], [-3.937, -2.181, 11.376], [-7.565, 4.503, 11.461], [-1.966, 1.001, 11.467], [-3.923, 4.485, 11.428], [-7.718, -2.339, 11.569], [-1.891, 7.816, 11.56], [-5.394, 3.72, 13.361], [-4.75, -1.679, 13.666], [-4.943, 1.23, 13.613], [-4.976, -4.448, 13.866], [-2.756, 0.193, 13.69], [-7.673, -0.093, 13.81], [-2.463, 3.197, 13.841], [-7.432, -6.334, 13.796], [-3.944, 7.013, 13.723], [-7.004, -3.045, 13.912], [-4.886, 4.962, 15.715], [-4.94, -0.208, 15.735], [-9.255, 1.4, 16.017], [-8.228, -3.521, 16.17], [-5.219, -3.088, 16.594], [-1.913, 0.105, 16.694], [-6.29, 2.494, 16.178], [-2.63, 5.573, 17.45], [-7.304, -0.656, 17.106], [-3.414, 2.665, 17.534], [-8.66, 4.31, 17.503], [-4.631, 7.737, 18.515], [-5.768, 4.509, 19.139], [-8.742, 1.587, 19.018], [-4.88, 0.148, 18.975], [-8.171, -3.405, 19.142], [-5.265, -2.796, 20.091], [-1.65, 0.156, 19.776], [-6.547, 2.221, 21.647], [-2.415, 5.513, 20.736], [-3.466, 2.656, 21.099], [-7.247, -0.718, 21.634], [-4.525, 7.536, 21.487], [-8.569, 4.576, 21.57]]}, "structure_relaxed_in_r2scan": {"lattice_angstrom": [[-1.923, 9.993, 0.0], [-7.693, -6.662, 0.0], [2.588, -2.744, 38.257]], "species": ["Zn", "Zn", "Zn", "Zn", "Zn", "Zn", "La", "Zn", "Zn", "La", "La", "La", "La", "Si", "Si", "Si", "Si", "Si", "Si", "Si", "Si", "Si", "Si", "Si", "Si", "Si", "Si", "Si", "Si", "Si", "Si", "Si", "Si", "Si", "Si", "Si", "Si", "Si", "Si", "Si", "Si", "Si", "Si", "Si", "Si", "Si", "Si", "Si", "Si", "Si", "Si", "Si", "Si", "Si", "Si", "Si", "Si", "Si", "Si", "Si", "Si", "Si", "Si", "Si", "Si", "Si", "Si", "Si", "Si", "Si", "Si", "Si", "Si", "Si", "Si", "Si", "Si", "Si", "Si", "Si", "Si", "Si", "Si", "Si", "Si", "Si", "Si", "Si", "Si", "Si", "Si", "Si", "Si", "Si", "Si", "Si", "Si", "Si", "Si", "Si", "Si", "Si", "Si", "Si", "Si", "Si", "Si", "Si", "Si", "Si", "Si", "Si", "Si", "Si", "Si", "Si", "Si", "Si", "Si", "Si", "Si", "Si", "Si", "Si", "Si", "Zn", "Zn", "Si", "Zn", "Si", "La", "La", "La", "La", "Zn", "Zn", "Zn", "Zn", "Zn", "La", "La", "La", "La", "Zn", "Zn", "Zn", "Zn", "La", "La", "La", "La", "Zn", "Zn", "Zn", "Zn", "La", "La", "La", "La"], "cartesian_positions_angstrom": [[-2.412, 0.885, -16.336], [-3.66, 6.263, -15.699], [-6.18, -2.675, -15.828], [-6.931, 2.541, -16.057], [-4.326, 3.131, -15.857], [-2.77, 8.167, -13.737], [-7.728, -0.064, -13.847], [-7.713, -3.201, -13.879], [-4.968, 1.509, -13.941], [-7.684, 4.156, -13.616], [-4.027, -2.0, -13.772], [-3.642, 4.592, -13.227], [-1.917, 1.11, -13.363], [-7.681, 2.13, -11.469], [-5.825, -1.101, -11.492], [-1.898, -1.199, -11.429], [-5.811, 5.622, -11.444], [-7.626, -4.357, -11.474], [-1.805, 5.638, -11.345], [-3.957, 2.177, -11.443], [-9.584, 3.326, -10.678], [-3.87, -0.054, -10.642], [-1.928, 3.334, -10.661], [-5.823, 3.353, -10.621], [-3.823, 6.629, -10.546], [-5.769, -3.266, -10.556], [-7.611, 0.018, -10.472], [-9.619, 3.349, -8.293], [-3.83, -0.005, -8.268], [-1.936, 3.314, -8.283], [-5.771, 3.345, -8.256], [-3.852, 6.651, -8.207], [-5.769, -3.334, -8.211], [-7.68, 0.005, -8.157], [-1.917, 1.107, -7.471], [-1.929, 7.793, -7.466], [-3.843, 4.428, -7.46], [-5.741, 1.121, -7.46], [-7.698, 4.435, -7.462], [-7.707, -2.238, -7.458], [-3.846, -2.216, -7.452], [-7.693, -2.221, -5.104], [-1.923, 7.773, -5.104], [-5.77, 1.11, -5.104], [-7.693, 4.442, -5.104], [-1.923, 1.11, -5.104], [-3.846, 4.442, -5.104], [-3.846, -2.221, -5.104], [-5.77, -1.11, -4.318], [-7.693, 2.221, -4.318], [-3.846, 2.221, -4.318], [-5.77, 5.552, -4.318], [-7.693, -4.442, -4.318], [-1.923, 5.552, -4.318], [-1.923, -1.11, -4.318], [-5.77, -1.11, -1.963], [-7.693, 2.221, -1.963], [-3.846, 2.221, -1.963], [-5.77, 5.552, -1.963], [-7.693, -4.442, -1.963], [-1.923, 5.552, -1.963], [-1.923, -1.11, -1.963], [-3.846, 0.0, -1.178], [-5.77, 3.331, -1.178], [-1.923, 3.331, -1.178], [-3.846, 6.662, -1.178], [-5.77, -3.331, -1.178], [-7.693, 0.0, -1.178], [-1.923, 9.993, -1.178], [-3.846, 0.0, 1.178], [-5.77, 3.331, 1.178], [-1.923, 3.331, 1.178], [-3.846, 6.662, 1.178], [-5.77, -3.331, 1.178], [-7.693, 0.0, 1.178], [-1.923, 9.993, 1.178], [-1.923, 1.11, 1.963], [-3.846, 4.442, 1.963], [-7.693, -2.221, 1.963], [-1.923, 7.773, 1.963], [-3.846, -2.221, 1.963], [-5.77, 1.11, 1.963], [-7.693, 4.442, 1.963], [-1.923, 1.11, 4.318], [-3.846, 4.442, 4.318], [-7.693, -2.221, 4.318], [-1.923, 7.773, 4.318], [-3.846, -2.221, 4.318], [-5.77, 1.11, 4.318], [-7.693, 4.442, 4.318], [-7.693, -4.442, 5.104], [-1.923, 5.552, 5.104], [-5.77, -1.11, 5.104], [-7.693, 2.221, 5.104], [-1.923, -1.11, 5.104], [-3.846, 2.221, 5.104], [-5.77, 5.552, 5.104], [-3.841, 2.235, 7.443], [-5.779, -1.108, 7.449], [-5.778, 5.567, 7.458], [-1.903, -1.104, 7.458], [-7.707, -4.433, 7.463], [-7.703, 2.213, 7.47], [-1.927, 5.546, 7.489], [-5.773, 3.333, 8.191], [-3.839, 0.008, 8.162], [-5.788, -3.322, 8.226], [-9.606, 3.351, 8.273], [-3.851, 6.676, 8.26], [-7.69, -0.011, 8.283], [-1.932, 3.322, 8.294], [-3.83, -0.026, 10.472], [-5.777, 3.324, 10.52], [-5.802, -3.334, 10.562], [-3.847, 6.721, 10.618], [-9.554, 3.35, 10.641], [-7.709, -0.063, 10.657], [-1.954, 3.312, 10.679], [-5.701, 1.093, 11.339], [-3.927, -2.177, 11.374], [-7.579, 4.498, 11.456], [-1.956, 1.011, 11.478], [-3.909, 4.476, 11.437], [-7.689, -2.313, 11.585], [-1.891, 7.807, 11.535], [-5.252, 3.764, 13.464], [-4.729, -1.649, 13.667], [-4.932, 1.272, 13.61], [-4.996, -4.507, 13.823], [-2.765, 0.159, 13.7], [-7.668, -0.038, 13.796], [-2.362, 3.178, 13.881], [-7.444, -6.357, 13.81], [-3.947, 6.999, 13.756], [-6.925, -2.977, 13.979], [-4.675, 4.826, 15.783], [-4.914, -0.151, 15.726], [-9.473, 1.284, 15.985], [-8.14, -3.473, 16.236], [-5.109, -3.077, 16.599], [-1.894, 0.224, 16.704], [-6.452, 2.5, 16.085], [-2.562, 5.53, 17.649], [-7.319, -0.754, 16.986], [-3.592, 2.716, 17.375], [-8.594, 4.446, 17.665], [-4.517, 7.793, 18.483], [-5.724, 4.453, 19.172], [-8.731, 1.638, 18.972], [-4.924, 0.121, 18.894], [-8.418, -3.511, 19.22], [-5.393, -2.862, 20.055], [-1.664, 0.041, 19.832], [-6.554, 2.203, 21.733], [-2.484, 5.412, 20.965], [-3.513, 2.56, 21.08], [-7.242, -0.765, 21.63], [-4.625, 7.475, 21.47], [-8.537, 4.535, 21.63]]}}], "notes_on_the_results": {"notes": ["in 1 of its 2 cells the two crystals have mixed, so the interface isn't abrupt: the barrier there is that of the mixed layer found, and not of the contact's own crystal and face, and the interface energy includes the heat of that reaction, as far as this thin cell and short search let it go", "the search could add or remove atoms at the chemical potentials given, as if from a reservoir, and the interface energy includes what that gained; had the two crystals been their only source, with pure elements left over, the same cells would give 0.05 J/m², or less if those elements reacted in turn"]}, "run_times": ["structure search with the learned potential PET-MAD, 2 runs (157 to 159 atoms): 749 to 885 s each on 16 vCPUs (AMD EPYC).", "r²SCAN relaxation in our DFT code, 2 runs (157 to 159 atoms): 186 to 252 s each on 16 vCPUs (AMD EPYC, Intel Xeon).", "r²SCAN single point in our DFT code (157 atoms): 1,128 s on 16 vCPUs (Intel Xeon).", "r²SCAN single point in our DFT code (159 atoms): 157 s on 16 vCPUs (AMD EPYC)."]}